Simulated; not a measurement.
{"formula": "Mg3ZnS4", "space_group": "P-43m", "property": "point defect", "of": {"defect": "Mg vacancy"}, "method": {"name": "r²SCAN supercell at one k-point, searched from several starting structures in PBEsol, corrected for its size, and set against HSE06's band edges", "program": "VASP 6.6.1, with our DFT code for the band edges and the permittivity, and pydefect 0.10.1 for the correction", "known_error": "This sort of defect wasn't checked systematically, but donors' levels deeper than 0.1 eV were 0.4 eV from measured ones on average, and anion vacancies' 0.6 eV, and localised holes were up to 0.8 eV too deep; formation energies were 0.5 eV off for Schottky and Frenkel pairs, nearly all in halides, and a like calculation of neutral oxygen vacancies was 0.8 eV off."}, "notes": ["The remaining notes are on the crystal's structure and ground state.", "The gap in r²SCAN is typically 20 to 30% too narrow, by our tests."], "caution": "Some of these results are doubtful; see the notes after them.", "structure": {"cell": {"a": 5.594}, "sites": [["Mg", "3c", 0, 0.5, 0.5], ["Zn", "1a", 0, 0, 0], ["S", "4e", 0.2437, 0.2437, 0.2437]], "relaxed_in": "r²SCAN", "starting_structure": "a calculated one from the Alexandria database"}, "values": {"host_band_gap_eV": 4.1, "stable_charges": [3, 2, 0, -1, -2], "further_charges_may_be_stable": true, "transition_levels": [{"charges": "+3/+2", "above_valence_band_eV": 0.12, "below_conduction_band_eV": 3.98}, {"charges": "+2/0", "above_valence_band_eV": 1.09, "below_conduction_band_eV": 3.01}, {"charges": "0/-1", "above_valence_band_eV": null, "below_conduction_band_eV": null}, {"charges": "-1/-2", "above_valence_band_eV": 2.27, "below_conduction_band_eV": 1.83, "kind": "hole localised at the defect"}], "formation_energy_with_fermi_level_at_valence_band_top_eV": {"+4": 0.52, "+3": 0.47, "+2": 0.6, "0": 2.78, "-1": 3.99, "-2": 6.26}, "formation_energy_with_fermi_level_in_mid_gap_eV": 1.94, "growth_for_these_energies": {"favours_the_defect": "most", "chemical_potentials_from_elements_at_0_K_eV": {"Mg": -3.35}, "in_equilibrium_with": ["the phases into which the crystal would decompose, in its place", "elemental S", "solid MgS from the Materials Project"]}, "opposite_growth": {"chemical_potentials_from_elements_at_0_K_eV": {"Mg": -1.39}, "in_equilibrium_with": ["the phases into which the crystal would decompose, in its place", "elemental Zn", "solid MgS from the Materials Project", "solid ZnS from the Materials Project"], "adds_to_formation_energy_eV": 1.96}, "unpaired_electrons": {"+3": 1, "+2": 0, "0": 0, "-1": 1, "-2": 0}, "capture_of_a_carrier": {"charge_before": -1, "captures": "electron", "zero_phonon_line_eV": 1.83, "relaxation_energy_eV": 0.61, "mean_phonon_energy_meV": 32, "huang_rhys_factor": 18.9, "classical_barrier_to_nonradiative_capture_eV": 0.61, "emission_peak_if_radiative_eV": 1.22, "emission_width_at_300_K_eV": 0.44}}, "ground_state": {"method": "r²SCAN", "program": "our DFT code", "energy_above_hull_meV_per_atom": 35, "magnetic_order": "none"}, "notes_on_the_results": {"notes": ["Charges from +4 to −2 were calculated, in a supercell of 48 atoms whose images lie 9.7 Å apart. There, at one mean-value k-point, away from Γ, VASP relaxed 43 defect structures with PBEsol, and then, with r²SCAN, the best at each charge that the defect held. A relaxation stops, often at its first step in the second functional, once it is predicted to gain under 4 meV more in the first or 8 meV in the second, and that gain is counted. One that runs out of steps may have up to 50 meV left. The size correction (after Kumagai and Oba) uses a static permittivity of 6.8.", "Aligned by the mean electrostatic potential, HSE06's valence-band top lies 0.45 eV below r²SCAN's, and its conduction-band bottom 0.08 eV above r²SCAN's, whose gap is 3.57 eV with the supercell's settings. Unless it is said below, a deep level stays put while those edges move, so its depth changes by that edge's shift.", "The level (+2/0) is where those two charges cross, but the charge +1 may be stable between them, since no state was found that holds its electron, but with a calculated band mass of 0.27 free-electron masses that would be bound too tightly for a hydrogen-like model. The charge of 0 may not be stable at all, since the state at a charge of +1 may lie lower. The level (0/−1) isn't settled, since if the localised hole comes out too deep, it comes out too near the valence band. The crossing (0/−2) doesn't depend on that, and lies 1.74 eV above the valence-band top. At the level (−1/−2) the hole is localised on a single S (one with 2 Mg and 1 Zn neighbours). Its energy is taken from the orbital that it empties, in the distorted cell with that orbital filled, since r²SCAN would spread it out, and moves with the valence-band top from r²SCAN to HSE06.", "At a charge of −2, its 4 nearest S (at first 2.44 Å away) move by under 0.05 Å on average. At a charge of 0, one S atom nearby moves 1.0 Å, and then has 1 S at 2.11 Å and 2 Mg at 2.48 Å, while one other S atom moves 1.0 Å. At a charge of +2, one S atom nearby moves 2.4 Å, into the empty site, and then has 2 S at 2.10 Å. At a charge of +3, with one unpaired electron and 84% of the atoms' spin on two S, one S atom nearby moves 2.5 Å, into the empty site, and then has 2 S at 2.05 to 2.10 Å. At a charge of −1 the defect has the localised hole. 79% of its orbital is on one S. The S's bond to Zn, of 2.27 Å, lengthens by 0.11 Å, and its 2 bonds to Mg, of 2.38 Å, lengthen by 0.12 Å. The S moves 0.26 Å relative to those neighbours.", "At a charge of +4 it or the atoms near it can rearrange, but the best such structure that was found misses being stable by 0.04 eV where it comes nearest: one S atom nearby moves 2.1 Å, into the empty site, and then has 2 S at 1.99 to 2.11 Å, while one other S atom moves 2.1 Å towards the site, and 4 atoms have between them formed 3 S–S bonds of 1.99 to 2.11 Å.", "These energies put the crystal 35 meV per atom above its competing phases of other formulas, so it is taken as level with them, which narrows the chemical potentials' range or fixes them.", "At a charge of −1 the defect can capture an electron from the conduction-band bottom, which frees 1.83 eV. The atoms then move, by 3.0 amu^½ Å in mass-weighted distance, and give 0.61 eV to phonons, so the emission peaks at 1.22 eV. Of that relaxation, 0.19 eV is the correction for the cell's size, mostly for the ions' polarisation beyond it. The motion and its forces are only those within the cell. By the forces that set off that motion, the phonons' mean energy is 32 meV, and so the Huang–Rhys factor is 19. That makes the band 0.33 eV wide at half its height in the cold, and 0.44 eV at 300 K. The two states' parabolas cross 0.61 eV up, which is the classical barrier to capture without light. Any error in HSE06's gap passes into these energies. Stiff modes rule the phonons' mean energy, so the Huang–Rhys factor is a lower bound. In our tests in GaN, this method's emission peaks were 0.15 to 0.9 eV too low.", "At a charge of 0 at least one starting structure didn't settle, or rearranged the whole cell, and is left out. At a charge of 0 or above, the vacancy's holes can bond the anions around it in many ways. So further starting structures brought those anions together, or moved one towards the empty site. The most promising new structures, if any, were also relaxed in r²SCAN, and count where it finds them clearly lower. A still lower one isn't ruled out. That near the valence-band top, and at so high a charge, (+3/+2) may not lie in the gap at all, given the error of the correction for the cell's size.", "These further numbers aren't settled. A state at a charge of +1 isn't counted, since this method can't put a further, loosely held hole on the same footing as the trapped first one. If it is counted, then by r²SCAN's own states, at +4, +3, +2, +1, 0, −1 and −2, without the trapped one, the metastable (+2/+1) lies 1.30 eV above the valence-band top.", "These numbers aren't settled, and are only for information. Counted from the valence-band top, the runs put the level (0/−1) at 1.21 eV.", "With the Fermi level less than 0.97 eV below the conduction-band bottom its energy is below zero, so it would form until it had pushed the Fermi level back.", "The size correction reaches 3.2 eV, so the energy at a charge of +4 and +3 is less sure. The level (+3/+2) lies inside r²SCAN's own valence band, and would leave the gap if it moved with that edge to HSE06's. Only the nearest neighbours are listed, so longer bonds may be left out. HSE06 often makes so wide a gap too narrow, by a few tenths of an eV or, in the widest, by over 2 eV, so levels may lie further from one edge or both than is given, and one just inside the true gap may be missed. The edges' error also passes into the formation energies of charged states, and of those with a shallow or localised carrier."]}, "run_times": {"this_property": ["Our DFT code, r²SCAN single point (8 atoms, 54 k-points): 2 s on 4 vCPUs (AMD EPYC 9R45).", "Our DFT code, HSE06 single point (8 atoms, 32 k-points): 11 s on 16 vCPUs (AMD EPYC).", "Our DFT code, r²SCAN single point with band energies (8 atoms, 108 k-points, bands at 4 k-points): 6 s on 4 vCPUs (AMD EPYC).", "Our DFT code, r²SCAN DFPT Γ-point phonons, permittivity and Born charges with their ground state (8 atoms, 54 k-points, further k-points of its own for the field's response): 38 s on 4 vCPUs (AMD EPYC).", "pydefect, finite-size charge corrections, 51 runs: 2 to 4 s each on 4 vCPUs (AMD EPYC), summing to 2.0 min.", "Its runs, timed or not, include those on the perfect crystal, and any on an element, but not those behind its hull of competing phases."]}}